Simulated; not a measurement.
{"formula": "LaNiRhSi2", "space_group": "I-4m2", "property": "magnetic ordering temperature, exchange couplings and magnons", "method": {"name": "r²SCAN linear response, with a classical Monte Carlo", "program": "The DFT code and UppASD 6.0.2"}, "notes": ["The spins are turned slightly, with all the electrons free to relax, and the energy is mapped on E = −Σ J e·e over pairs of unit vectors, so a positive J favours parallel spins.", "The Curie–Weiss temperature is much rougher than an ordering temperature, and can have the wrong sign where couplings compete.", "A coupling's neighbours are the number of such pairs that an atom of its first site has, on average."], "caution": "Some of these results are doubtful; see the notes after them.", "values": {"curie_temperature_K": 184, "mean_field_temperature_K": 264, "curie_weiss_temperature_K": 245, "model_keeps_the_order": true, "magnon_bandwidth_meV": 510, "mean_spins_with_what_they_induce_μB": {"Ni": 0.63, "Rh": 0.36}, "chief_couplings": [{"pair": "Ni–Rh", "distance_Å": 2.9, "neighbours": 4, "J_meV": 14.0}, {"pair": "Ni–Rh", "distance_Å": 6.49, "neighbours": 8, "J_meV": -0.7}, {"pair": "Ni–Ni", "distance_Å": 4.1, "neighbours": 4, "J_meV": -2.9}, {"pair": "Ni–Ni", "distance_Å": 5.8, "neighbours": 4, "J_meV": 8.0}, {"pair": "Ni–Ni", "distance_Å": 8.21, "neighbours": 4, "J_meV": -1.0}, {"pair": "Ni–Ni", "distance_Å": 11.62, "neighbours": 4, "J_meV": -1.3}, {"pair": "Ni–Ni", "distance_Å": 11.62, "neighbours": 16, "J_meV": 0.1}, {"pair": "Rh–Rh", "distance_Å": 4.1, "neighbours": 4, "J_meV": -2.7}, {"pair": "Rh–Rh", "distance_Å": 5.8, "neighbours": 4, "J_meV": 2.8}]}, "structure": {"cell": {"a": 4.104, "c": 10.109}, "sites": [["La", "2a", 0, 0, 0], ["Ni", "2c", 0, 0.5, 0.25], ["Rh", "2d", 0, 0.5, 0.75], ["Si", "4e", 0, 0, 0.3702]], "relaxed_in": "r²SCAN", "starting_structure": "a calculated one from the Open Quantum Materials Database"}, "ground_state": {"method": "r²SCAN", "program": "dft", "energy_above_hull_meV_per_atom": 66, "magnetic_order": "ferromagnetic"}, "notes_on_the_results": {"notes": ["In this calculation it is a metal.", "All of one atom's couplings add up to: Ni +75.2, Rh +60.4 meV. The model fades them out between 12 and 24 Å, and each sum is of the faded ones, though the chief couplings are given whole.", "In the model this order is stable against every small turn, so no spiral, canting or other order lies lower.", "Moments this small change their size as they turn, which the model leaves out, so the temperatures may be wrong by a factor of two or more.", "The magnons are from linear spin-wave theory without anisotropy, and the stiffness D of ħω = Dq² is 601 meV Å², the geometric mean of three principal values that run from 250 to 940. That is an exchange stiffness A of 2.8 pJ/m. But the long waves depend too much on distant couplings for that to be given as a value. The higher magnons would be broadened by the electrons' spin flips. The model holds these small moments at a fixed size, so its magnons may be far off.", "The response is on a k-mesh of 1,125 points, with a smearing of 0.1 eV.", "A metal's distant couplings converge slowly. In our test on 142 metals of up to 16 atoms, by the force theorem, a k-mesh 1.5 times as fine, with the couplings faded out by 36 Å, changed the mean-field temperature by a median 1%. It changed those stiffnesses and magnon speeds that we would give as values by a median 3%, and one in ten by over 14%, and it reversed the order's stability against small turns in 9 of the metals.", "The remaining notes are on the crystal's structure and ground state.", "The crystal lies 66 meV per atom above another structure of this formula, one built by analogy with a form of LaNiRhSn₂, in space group P4/nmm.", "DFT often gives a metal weak moments that the real one lacks, so this one's may not be real."]}, "run_times": {"this_property": ["r²SCAN single point (5 atoms, 200 k-points, spin-polarised, light settings): 9 s on 4 vCPUs (Intel Xeon).", "r²SCAN single point with exchange couplings (5 atoms, 1,125 k-points, spin-polarised): 8.7 min on 4 vCPUs (Intel Xeon).", "UppASD, classical Heisenberg Monte Carlo temperature scan with the model's ground state and spin waves (2 spins and 1,396 couplings per cell, supercells of some thousands of spins): 4.7 min on 4 vCPUs (AMD EPYC).", "Together these used 54 vCPU-minutes."]}}